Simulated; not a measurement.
{"formula": "GeSb2Te4", "space_group": "R3m", "property": "point defect", "of": {"defect": "N on Te's site", "site": ["Te", "3a", 0, 0, 0.4379]}, "method": {"name": "HSE06 supercell at one k-point, with the atoms held where r²SCAN+rVV10 left them after a search in PBEsol, and corrected for its size", "program": "VASP 6.6.1, with our DFT code for the band gap and the permittivities, and pydefect 0.10.1 for the correction", "known_error": "Only two deep acceptors' levels were checked, which were 0.06 and 0.13 eV deeper than measured."}, "notes": ["Only the nearest neighbours are listed, so longer bonds may be left out.", "A shallow level's depth isn't the hybrid's own, since the model takes its mass and permittivity from the study in r²SCAN.", "The remaining notes are on the crystal's structure and ground state.", "Without spin–orbit coupling, a narrow gap in r²SCAN+rVV10 of a compound of Sb, Te, Hg or Tl can be too wide as well as too narrow.", "With spin–orbit coupling a gap in r²SCAN+rVV10 is usually too narrow, so it needn't be nearer the real one than the gap without."], "caution": "Some of these results are doubtful; see the notes after them.", "structure": {"cell": {"a": 4.243, "c": 41.948}, "sites": [["Ge", "3a", 0, 0, 0], ["Sb", "3a", 0, 0, 0.1452], ["Sb", "3a", 0, 0, 0.5739], ["Te", "3a", 0, 0, 0.2821], ["Te", "3a", 0, 0, 0.4379], ["Te", "3a", 0, 0, 0.7], ["Te", "3a", 0, 0, 0.8603]], "relaxed_in": "r²SCAN+rVV10", "starting_structure": "a calculated one from the Materials Project"}, "values": {"host_band_gap_eV": 0.4, "stable_charges": [0, -1], "transition_levels": [{"charges": "0/-1", "above_valence_band_eV": 0.0, "below_conduction_band_eV": 0.4, "kind": "shallow acceptor"}]}, "ground_state": {"method": "r²SCAN+rVV10", "program": "our DFT code", "energy_above_hull_meV_per_atom": 15, "magnetic_order": "none"}, "notes_on_the_results": {"notes": ["Charges from +1 to −1 were calculated, in a supercell of 49 atoms whose images lie 11.2 Å apart. There, at one mean-value k-point, away from Γ, VASP relaxed ten defect structures with PBEsol, and then, with r²SCAN+rVV10, the best at each charge that the defect held. A relaxation stops, often at its first step in the second functional, once it is predicted to gain under 4 meV more in the first or 8 meV in the second, and that gain is counted. One that runs out of steps may have up to 50 meV left. The size correction (after Kumagai and Oba) uses a static permittivity of 34 to 156 by axis, from our DFT code's perturbation theory with r²SCAN. That functional gives this crystal a direct gap of only 0.25 eV, so the permittivity is a rough one, from a coarse k-mesh that avoids the points of high symmetry. Of three sites it is on the one that is lowest at a charge of −1, by 0.02 and 0.09 eV in PBEsol. Its other charges were started only there, and on another site its levels may differ. Of the four sites that Te has, only three were calculated.", "VASP then ran HSE06 on two of the defect's structures and on the perfect cell, with the atoms held. Those are the states that were stable in r²SCAN or might become so, and the hybrid hasn't tested any other charge. The valence-band top is the perfect cell's highest level, moved by r²SCAN's step from its k-point to the true top, and the gap of 0.4 eV is HSE06's by our DFT code. Spin–orbit coupling is left out, and may narrow that gap by up to a few tenths of an eV.", "As the Fermi level rises through the gap, the defect's charge goes from 0 to −1. (0/−1) is shallow: no deeper state of its hole was found, and a hydrogen-like model with a calculated band mass of 0.24 free-electron masses binds it by under 0.01 eV. No positive state was found to be stable in the gap.", "Counting from the valence-band top, the study from r²SCAN+rVV10's energies, in the same gap, has (0/−1) shallow, under 0.01 eV from the valence-band top by a hydrogen-like model.", "At a charge of −1, it has 3 Sb at 2.14 Å, where Te had 3 Sb at 2.99 Å, and lies 1.1 Å off the site.", "The remaining notes are on the crystal's structure and ground state.", "Another structure of this formula, one from Alexandria in space group R-3m, lies 7 meV per atom below the crystal."]}, "run_times": {"this_property": ["Our DFT code, r²SCAN single point, 2 runs (7 atoms): 5 s (49 k-points) and 8 s (196 k-points) on 4 vCPUs (AMD EPYC 9R45).", "Our DFT code, r²SCAN single point with band energies, 4 runs (7 atoms): from 6 s (121 k-points, bands at 3 k-points) to 14 s (121 k-points, bands at 88 k-points) on 4 vCPUs, summing to 39 s.", "Our DFT code, HSE06 single point with band energies, 2 runs (7 atoms, 100 k-points, bands at 3 k-points): 74 to 80 s each on 16 vCPUs (AMD EPYC).", "Our DFT code, r²SCAN DFPT permittivity and Born charges with their ground state (7 atoms, 49 k-points): 4.8 min on 4 vCPUs (Intel Xeon 6975P-C).", "Our DFT code, r²SCAN DFPT Γ-point phonons with their ground state (7 atoms, 49 k-points): 14 min on 4 vCPUs (AMD EPYC 9R45).", "pydefect, finite-size charge corrections, 11 runs: 2 to 3 s each on 4 vCPUs, summing to 24 s.", "Its runs, timed or not, include those on the perfect crystal, and the semilocal search for the defect's structures."]}}